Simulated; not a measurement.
{"property": "formation energy and charge levels of a defect in a 2D semiconductor or insulator", "host": "monolayer h-BN (honeycomb)", "formula": "BN", "defect": "C on a site of N beside a vacancy on a site of N", "symbol": "C_N–v_N", "series": ["Atoms on a site of N, beside a vacancy on a site of N, in monolayer h-BN, with what is put in changing", "Monolayers with C on the site of an anion beside a vacancy on the site of an anion, with the host changing"], "method": "Plane-wave PAW DFT in our DFT code, on a free-standing monolayer that repeats only in its plane, with no symmetry and no vibrations. r²SCAN+rVV10 made 67 rough relaxations in a cell of 50 sites at one k-point, from different sites, remade bonds, random moves and net spins, and from the lowest neutral shapes among 120 relaxations in the learned potential PET-MAD and in another. r²SCAN+rVV10 relaxed the lowest few at each charge in the main cell of 162 sites at Γ, and HSE06, which has no dispersion here, relaxed the lowest few of those, and each charge's shape at the next. r²SCAN+rVV10 also tried HSE06's lowest. rev-vdW-DF2 relaxed only r²SCAN+rVV10's lowest, or failing that HSE06's. Each of these three functionals has its own lattice, which is held. Forces were brought under 0.025 eV/Å. The charges from −2 to +2 were tried. The screened hybrid is a single point on HSE06's structure. It is r²SCAN with a share of exact exchange that follows the sheet's calculated screening, from 18% at short range to 100% at long range. Spin–orbit coupling is only in the values that name it, which are single points with any moment along the normal. Each listed charge's lowest state in the main cell was tested by our DFT code's search for lower electronic states. A charged cell is corrected to a lone defect by our own form of the dielectric-slab correction (after Komsa and others, Phys. Rev. X 4, 031044), with r²SCAN+rVV10's static polarisabilities and the far atoms' potentials.", "lab_check_and_known_error": "This kind missed its lab check for levels, sites and ionisation energies, and passed it for the type of doping. The levels were measured by tunnelling in Mo and W dichalcogenides on substrates, while these sheets are free, and are themselves uncertain by 0.1 to 0.35 eV. With spin–orbit shifts added, HSE06's one-electron levels missed 21 measured depths by 0.30 eV on average (14% of the gap, against a mark of 10%), mostly by being shallower, and ordered 87% of clearly different pairs rightly. Its charge transition levels missed 12 by 0.29 eV (15%), the screened hybrid's by 0.27 (14%), and both ordered only 55% rightly. HSE06 had the measured type of doping in 24 of 26 cases, and the site, shape or spin in 10 of 14, some of them measured on thicker crystals, and two hosts' ionisation energies missed by 3% on average. Before doubtful measurements were set aside those were 25 of 29, 10 of 15 and, for three hosts, 6%. No formation energy was checked against a measurement. In r²SCAN+rVV10, and mostly in Mo and W dichalcogenides, a cell about twice as large moved formation energies and levels by 0.02 eV on average (under 1% of the mean energy or gap), though a shallow carrier's can move by 0.2. In that functional VASP repeated 49 formation energies to 0.02 eV on average (0.7% of their mean size), and 99 levels to under 0.01 eV (0.3% of the gap). In 59 cases from across this kind, a search with three times the starts found an HSE06 state that was over 0.1 eV lower (4% of a typical gap) at 10 of 195 charges, by up to 0.85 eV, though at none in a Mo or W dichalcogenide.", "definitions": "A defect counts as named while its guests stay near their sites and no other atom leaves its own by most of a bond. Other defects of the same atoms, such as swaps, weren't searched in full. Charge transition levels are thermodynamic, between the lowest shapes and spins found at each charge, and include the weakly screened energy of charging a sheet in vacuum. Of the band gaps, only the screened hybrid's and G₀W₀'s have that energy too, so a level just beyond another method's edge (a negative depth) can be inside a free sheet's gap. The screened hybrid's depths can be a few tenths of an eV too large, as its gap is mostly wider than G₀W₀'s and lacks spin–orbit coupling. A substrate or a dielectric would narrow the gap, and make donors and acceptors shallower. A carrier spreads over the cell if its mean weight on the outer half of the atoms is over 60% of that on all. A charge that is only such a carrier isn't counted, and a method that doesn't hold a charge has no value for its levels. A defect that is positive at mid-gap acts as a donor, and one that is negative as an acceptor, while a neutral one may still be a deep trap. There two charges are given where a level lies within 0.1 eV, and a neutral defect's spread carrier counts as given up. The screening length is 2π times the in-plane polarisability. One-electron levels are Kohn–Sham eigenvalues above that method's valence band, aligned by the far atoms with no charge correction. They're among the ten bands on either side of the last filled one, less those that spread over the cell. Without spin or spin–orbit coupling each holds two electrons. HSE06's solid reservoirs have r²SCAN+rVV10's cells, which are scaled to its own minimum unless they hold layers, chains or molecules. In a limit that is rich in one of the host's elements, the monolayer sets the other's, and no further compound is considered. A method in which the monolayer is unstable against its elements has no such limits. Heights count from the bent sheet, and nearest atoms are in Å from the defect's middle, with z along the normal. Moments are Hirshfeld's. A small v is a vacancy.", "notes": ["The bottom of this sheet's conduction band is a weakly bound state near the vacuum level, so depths from it are less sure.", "In HSE06 the level to the charge +2 lies well inside the valence band, and isn't listed.", "In HSE06 the level to the charge -2 lies well inside the conduction band, and isn't listed."], "host_values": {"lattice_constants_Å": {"HSE06": [2.495], "r²SCAN+rVV10": [2.499], "rev-vdW-DF2": [2.509]}, "bonds_in_HSE06_Å": {"B–N": [1.44]}, "band_gap_eV": {"HSE06": 5.67, "screened hybrid": 7.72, "r²SCAN+rVV10": 5.21, "rev-vdW-DF2": 4.36, "r²SCAN+rVV10 with spin–orbit coupling": 5.21, "G₀W₀ from r²SCAN, on HSE06's structure": 7.34}, "valence_band_from_the_vacuum_eV": {"HSE06": -6.57, "screened hybrid": -7.85, "r²SCAN+rVV10": -6.04, "rev-vdW-DF2": -5.97, "r²SCAN+rVV10 with spin–orbit coupling": -6.04}, "static_screening_length_in_r²SCAN+rVV10_Å": 8.6, "formation_energy_eV_per_formula_unit": {"HSE06": -2.67, "r²SCAN+rVV10": -2.69, "rev-vdW-DF2": -2.55}}, "formation_energy_when_neutral_eV": {"from graphite and N₂ gas": {"HSE06": 10.09, "r²SCAN+rVV10": 10.21, "rev-vdW-DF2": 9.78}, "on the two limits": "They are lower bounds, since a guest's own compounds with the host's elements may form first, which can raise them by several eV.", "B-rich, with C from graphite": {"HSE06": 4.75, "r²SCAN+rVV10": 4.83, "rev-vdW-DF2": 4.68}, "N-rich, with C from graphite": {"HSE06": 10.09, "r²SCAN+rVV10": 10.21, "rev-vdW-DF2": 9.78}}, "energy_to_part_it_into_its_two_neutral_defects_eV": {"HSE06": 2.32, "r²SCAN+rVV10": 2.21, "rev-vdW-DF2": 2.28}, "charge_with_the_Fermi_level_at_mid_gap": {"HSE06": "0", "screened hybrid": "0", "r²SCAN+rVV10": "0", "rev-vdW-DF2": "0"}, "charges_stable_within_the_gap": {"HSE06": [1, 0, -1], "screened hybrid": [1, 0, -1]}, "charge_transition_levels": [{"transition": "(+1/0)", "from_the_vacuum_eV": {"HSE06": -6.0, "screened hybrid": -6.05, "r²SCAN+rVV10": -5.92, "rev-vdW-DF2": -6.07, "r²SCAN+rVV10 with spin–orbit coupling": -5.92}, "above_the_valence_band_eV": {"HSE06": 0.57, "screened hybrid": 1.79, "r²SCAN+rVV10": 0.12, "rev-vdW-DF2": -0.1, "r²SCAN+rVV10 with spin–orbit coupling": 0.12}, "below_the_conduction_band_eV": {"HSE06": 5.1, "screened hybrid": 5.93, "r²SCAN+rVV10": 5.09, "rev-vdW-DF2": 4.46, "r²SCAN+rVV10 with spin–orbit coupling": 5.09}}, {"transition": "(0/-1)", "from_the_vacuum_eV": {"HSE06": -1.75, "screened hybrid": -1.8, "r²SCAN+rVV10": -1.84, "rev-vdW-DF2": -2.02, "r²SCAN+rVV10 with spin–orbit coupling": -1.85}, "above_the_valence_band_eV": {"HSE06": 4.82, "screened hybrid": 6.04, "r²SCAN+rVV10": 4.2, "rev-vdW-DF2": 3.96, "r²SCAN+rVV10 with spin–orbit coupling": 4.2}, "below_the_conduction_band_eV": {"HSE06": 0.85, "screened hybrid": 1.68, "r²SCAN+rVV10": 1.01, "rev-vdW-DF2": 0.41, "r²SCAN+rVV10 with spin–orbit coupling": 1.01}}], "agreement_of_the_methods": "HSE06, r²SCAN+rVV10 and rev-vdW-DF2 agree on the sign of the formation energy from the elements, and span 0.43 eV, or 4% of the largest. HSE06, screened hybrid, r²SCAN+rVV10 and rev-vdW-DF2 agree on its charge at mid-gap. From the vacuum, the 4 functionals' (+1/0) levels span 0.15 eV, or 3% of HSE06's gap. From the vacuum, the 4 functionals' (0/-1) levels span 0.27 eV, or 5% of HSE06's gap.", "states": [{"charge": 1, "method": "HSE06", "net_spin_μB": 1, "structure": "One C lies 0.08 Å sideways from a site of N, with 3 B at 1.50 (×2) and 1.54 Å. A site of N is empty, and around it B–B is 2.33 and 2.50 (×2) Å, against 2.50 Å in the perfect sheet. The two sites are 2.50 Å apart.", "largest_moments_μB": ["C 0.50", "B 0.10", "N 0.06", "B 0.06", "B 0.06"], "Bader_charges_e": ["C -2.12"], "one_electron_levels_in_the_gap_eV": {"HSE06": ["3.63: up, empty, 79% on B, 18% on N", "4.38: up, empty, 83% on B, 17% on N", "5.59: up, empty, 76% on B, 19% on N", "1.36: down, empty, 42% on C, 35% on B, 23% on N", "3.77: down, empty, 78% on B, 18% on N", "4.38: down, empty, 83% on B, 17% on N", "5.63: down, empty, 73% on B, 23% on N"], "r²SCAN+rVV10 with spin–orbit coupling": ["0.60: empty", "2.95: empty", "3.06: empty", "3.63 (×2): empty", "4.81: empty", "4.85: empty", "4.95: empty", "4.98: empty", "5.02: empty", "5.06: empty", "5.13: empty", "5.17 (×3): empty"]}, "charge_correction_eV": 0.87, "nearest_atoms": ["C 0.61 -1.05 0.04", "B -0.70 -0.30 0.04", "B -1.84 1.73 0.03", "B 0.62 -2.59 0.03", "B 0.67 1.79 0.03", "B 1.95 -0.36 0.04", "N -1.83 3.16 0.02", "N -1.88 -1.06 0.03", "N 0.63 3.18 0.02", "N 1.88 1.07 0.03", "N -3.08 1.04 0.03", "N 1.88 -3.28 0.03", "N -0.62 -3.29 0.03", "N 3.16 -1.10 0.03", "B 3.13 -2.55 0.02", "B -1.85 -2.55 0.03", "B -0.61 3.93 0.02", "B -3.15 -0.39 0.03"]}, {"charge": 0, "method": "HSE06", "net_spin_μB": 0, "structure": "One C lies 0.06 Å sideways from a site of N, with 3 B at 1.42, 1.46 and 1.50 Å. A site of N is empty, and around it B–B is 2.40, 2.45 and 2.56 Å, against 2.50 Å in the perfect sheet. The two sites are 2.49 Å apart.", "Bader_charges_e": ["C -2.61"], "one_electron_levels_in_the_gap_eV": {"HSE06": ["1.17: filled, 42% on C, 32% on B, 26% on N", "4.54: empty, 80% on B, 17% on N", "5.63: empty, 78% on B, 22% on N"], "r²SCAN+rVV10 with spin–orbit coupling": ["1.04 (×2): filled", "3.79 (×2): empty", "4.79 (×2): empty"]}, "nearest_atoms": ["C 0.61 -1.05 -0.04", "B -1.78 1.75 -0.02", "B -0.66 -0.43 -0.03", "B 0.61 1.79 -0.01", "B 0.61 -2.55 -0.03", "B 1.90 -0.36 -0.02", "N -3.05 1.05 -0.01", "N -1.83 3.18 -0.01", "N 1.85 1.10 -0.01", "N 0.62 3.21 -0.01", "N 1.88 -3.27 -0.02", "N 3.15 -1.09 -0.02", "N -1.91 -1.10 -0.02", "N -0.64 -3.28 -0.02", "B 3.12 -2.54 -0.01", "B -0.61 3.94 -0.01", "B -1.87 -2.56 -0.02", "B -3.13 -0.40 -0.01"]}, {"charge": -1, "method": "HSE06", "net_spin_μB": 1, "structure": "One C lies 0.24 Å along the normal and 0.18 Å sideways from a site of N, with 3 B at 1.47 and 1.50 (×2) Å. A site of N is empty, and around it B–B is 2.06, 2.45 and 2.50 Å, against 2.50 Å in the perfect sheet. The two sites are 2.50 Å apart. The sheet bends by 0.4 Å across the cell.", "largest_moments_μB": ["B 0.40", "B 0.17", "B 0.11"], "Bader_charges_e": ["C -2.57"], "one_electron_levels_in_the_gap_eV": {"HSE06": ["0.21: up, filled, 43% on B, 31% on N, 26% on C", "0.31: up, filled, 81% on N, 17% on B", "2.09: up, filled, 41% on C, 38% on B, 21% on N", "3.49: up, filled, 78% on B, 17% on N, 5% on C", "0.32: down, filled, 82% on N, 17% on B", "0.41: down, filled, 56% on B, 23% on N, 22% on C", "2.22: down, filled, 45% on C, 36% on B, 19% on N", "5.34: down, empty, 82% on B, 15% on N"], "r²SCAN+rVV10 with spin–orbit coupling": ["0.02 (×2): filled", "0.10 (×3): filled", "0.29: filled", "0.34 (×2): filled", "0.49: filled", "1.93: filled", "2.03: filled", "3.17: filled", "4.67: empty"]}, "charge_correction_eV": 0.92, "nearest_atoms": ["C 0.59 -1.00 0.31", "B -1.71 1.55 0.10", "B -0.71 -0.25 0.23", "B 0.61 -2.51 0.27", "B 1.89 -0.38 0.02", "B 0.67 1.73 -0.43", "N -1.77 3.05 0.13", "N 1.88 -3.28 0.21", "N -3.06 0.98 -0.09", "N -1.89 -1.12 0.07", "N 3.16 -1.13 0.01", "N -0.62 -3.30 0.21", "N 0.66 3.16 -0.22", "N 1.91 1.04 -0.29", "B -0.57 3.84 0.00", "B 3.13 -2.56 0.12", "B -1.84 -2.56 0.10", "B -3.12 -0.46 -0.06"]}], "run_times": ["r²SCAN+rVV10 single point in our DFT code (50 atoms): 9 s on 4 vCPUs (AMD EPYC).", "r²SCAN+rVV10 rough relaxations of the search, up to eight in turn, in our DFT code, 14 runs (49 atoms): 26 to 722 s each on 4 vCPUs (AMD EPYC 9755).", "relaxations with a learned potential, and not DFT (49 atoms): 4 s on one shared H100.", "relaxations with the learned potential PET-MAD, and not DFT (49 atoms): 128 s on 16 vCPUs (AMD EPYC).", "r²SCAN+rVV10 single point in our DFT code, 7 runs (161 to 162 atoms): 28 to 223 s each on 16 vCPUs (AMD EPYC, AMD EPYC 9755, Intel Xeon 6975P-C, Intel Xeon Platinum 8259CL, Intel Xeon Platinum 8488C).", "r²SCAN+rVV10 relaxation in our DFT code, 8 runs (161 atoms): 107 to 3,577 s each on 16 vCPUs (AMD EPYC 9755, Intel Xeon 6975P-C, Intel Xeon Platinum 8488C).", "HSE06 single point in our DFT code (162 atoms): 16 s on one H200.", "HSE06 relaxation in our DFT code, 11 runs (161 atoms): 12 to 64 s each on one H100.", "HSE06 search for a lower electronic state in our DFT code, 5 runs (161 atoms): 30 to 66 s each on one H100.", "r²SCAN+rVV10 search for a lower electronic state in our DFT code, 5 runs (161 atoms): 163 to 274 s each on 16 vCPUs (Intel Xeon 6975P-C).", "screened hybrid single point in our DFT code (162 atoms): 33 s on one H200.", "screened hybrid single point with a search for a lower electronic state in our DFT code, 5 runs (161 atoms): 39 to 85 s each on one H100.", "rev-vdW-DF2 single point in our DFT code (162 atoms): 27 s on 16 vCPUs (AMD EPYC).", "rev-vdW-DF2 relaxation with a search for a lower electronic state in our DFT code, 5 runs (161 atoms): 180 to 981 s each on 16 vCPUs (Intel Xeon 6975P-C).", "r²SCAN+rVV10 spin–orbit single point in our DFT code (162 atoms): 14 s on one H200.", "r²SCAN+rVV10 spin–orbit single point with a search for a lower electronic state in our DFT code, 5 runs (161 atoms): 11 to 23 s each on one H100."]}